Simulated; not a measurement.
{"material": "amorphous SiO₂/largely crystalline HfO₂ with an oxide layer of 75% Al and 25% V", "family": "dipole layers between amorphous silica and largely crystalline hafnia", "design": {"dopant": "V", "codopant": "Al", "share": 75}, "added_cations_1e14_per_cm2": {"Al": 5.44, "V": 1.81}, "method": "Learned potentials made this structure. NEP89 quenched the two films, and PET-MAD relaxed them, and then, with every mass set to 25 u, melted the middle of the stack at 5000 K, held it at 3200 K for 4.5 ps, cooled it to 1400 K in 9 ps and then to 100 K, and relaxed it. r²SCAN at 500 eV (PAW, Γ point, dipole correction) then relaxed it for up to 12 steps, towards 0.12 eV/Å. Atoms tagged 0 stayed where the potentials put them, and those tagged 2 moved as one body. The undoped stacks' and crystalline oxides' values were calculated beforehand in the DFT code, with the same PAW files. A threshold shift is the vacuum step of a blank, which is the same stack with a layer of HfO₂, less this stack's.", "check_against_measurements": "This method missed its check: for six elements, differences between mean shifts were 0.32 V off, where 0.25 was allowed and predicting no change gives 0.44. That supports a large change's direction, and not its size. The other quantities are unchecked. Measured with Al alone, in other stacks: +40 mV for each 10¹⁴/cm² (Suarez-Segovia et al., IEEE Electron Device Letters), and +0.12 V for 0.56 nm of its oxide (Zheng et al., IEEE Transactions on Electron Devices, 2022). No measured shift was compared for V.", "limits": "There is no silicon channel, gate metal or fixed charge, and the layer was put at the interface by hand. The potentials have no explicit long-range electrostatics. PET-MAD's energies favour large dipoles more than r²SCAN's do, so it probably exaggerates differences between layers. The slab's free faces can set its gap. The melt's height is fixed by an assumed volume for each oxide, which the added thickness mostly repeats.", "note": "This is one small glass. Its step scatters from glass to glass by 0.6 to 1.2 V, depending on the layer, so only the mean of many is a prediction. A state's shares are as the DFT code divides it among the atoms, and another division would give other shares.", "zero_of_the_shifts": "The blank only adds HfO₂ to HfO₂, which should shift nothing, yet its vacuum step lies 0.26 ± 0.05 V from that of the stack with no layer, for an unknown cause. So the zero of these shifts is unsure by about that much, and those from the blank were mostly more negative than the measured ones.", "threshold_shift_of_all_cells_V": {"mean": 0.284, "standard_error": 0.077, "cells": 127, "mean_from_the_stack_with_no_layer": 0.555}, "r2SCAN": {"vacuum_step_hafnia_less_silica_eV": 0.281, "slab_gap_eV": 1.839, "highest_filled_state_shares": {"Si": 0.0, "O": 0.94, "Hf": 0.01, "V": 0.01, "Al": 0.04}, "lowest_empty_state_shares": {"Si": 0.0, "O": 0.24, "Hf": 0.02, "V": 0.73, "Al": 0.01}, "threshold_shift_V": -1.674, "largest_force_left_eV_per_angstrom": 0.357, "dopants": {"Al": {"effective_coordination_number": 3.8, "oxygen_bond_angstrom": 1.754, "share_of_its_oxygens_on_Si": 0.29, "share_of_its_oxygens_on_Hf": 0.67}, "V": {"effective_coordination_number": 3.89, "oxygen_bond_angstrom": 1.752, "share_of_its_oxygens_on_Si": 0.0, "share_of_its_oxygens_on_Hf": 0.9}}, "Si_O_Si_bridges": 44, "oxygens_on_one_Si": 7, "O_O_bonds": 0}, "structure_from_the_learned_potentials": {"cell_angstrom": [10.5, 10.5, 29.0], "elements": "Si O O O O O O O O O Si Si O Si O O O O O Si O O Si Si Si O O Si O O O O O Si Si Si Si O O O Si O Si O O Si O Si O O O O O O O Si Si O O Si O Si Si O O Si O O O O O Si Hf Hf O Hf Hf O O O Hf O Hf O O O O O O O O O O O Hf Hf O O O O O O O O O O O Hf O O O Hf O Hf Hf O Hf O O Hf O Hf Hf O O Hf O O Hf O O Hf Hf O Hf O O O Hf O Hf O O Hf V O O O O O O O O O Al O O Al Al O O V Al O Al Al", "tags": "0100100000001111101000011001101000111101010101101010101100100110000111101112121222122222222111221122211212211212121112121222111221112121111212211111111111111111111111", "positions_angstrom": [[1.001, 0.464, 6.333], [0.567, 9.016, 10.1], [0.733, 9.462, 5.707], [10.414, 1.648, 5.992], [2.191, 9.661, 12.006], [9.079, 9.995, 8.671], [3.467, 5.588, 7.546], [7.79, 6.24, 5.345], [2.524, 7.428, 5.72], [0.857, 7.606, 7.658], [3.625, 1.691, 6.797], [9.263, 5.832, 5.928], [5.972, 5.523, 14.11], [2.51, 0.202, 13.205], [9.99, 2.975, 11.709], [3.806, 3.788, 12.315], [7.114, 6.467, 11.86], [1.061, 4.887, 7.895], [10.073, 9.463, 12.649], [0.24, 6.236, 8.288], [2.949, 3.075, 7.284], [9.174, 3.035, 8.025], [0.988, 7.881, 6.056], [8.022, 5.258, 11.405], [2.683, 3.9, 11.186], [4.939, 6.402, 5.397], [7.831, 2.153, 5.967], [0.649, 1.87, 11.509], [0.154, 6.289, 9.856], [4.55, 7.909, 7.477], [8.464, 1.224, 12.783], [6.599, 3.22, 8.025], [0.977, 0.293, 7.939], [2.572, 4.368, 8.158], [8.438, 2.448, 11.776], [0.088, 10.286, 9.234], [0.426, 6.014, 11.424], [7.224, 9.131, 10.512], [10.41, 6.859, 5.336], [5.423, 8.496, 12.374], [3.802, 6.824, 6.512], [7.883, 2.267, 10.227], [9.294, 2.764, 6.401], [7.982, 4.804, 9.821], [5.089, 1.95, 6.129], [5.739, 8.507, 10.843], [3.12, 4.287, 9.67], [7.906, 3.385, 9.002], [2.015, 2.442, 10.934], [3.947, 0.714, 8.03], [4.001, 5.14, 16.124], [9.305, 6.053, 7.552], [0.039, 0.946, 10.343], [6.349, 5.993, 7.507], [1.544, 4.906, 11.678], [3.998, 2.678, 13.557], [7.565, 9.588, 9.001], [6.233, 4.165, 5.57], [0.981, 7.347, 12.079], [6.339, 5.727, 5.9], [6.504, 0.295, 8.775], [4.966, 0.052, 8.989], [0.768, 8.903, 11.748], [2.498, 0.951, 5.885], [7.126, 8.416, 7.982], [6.422, 2.822, 6.438], [9.533, 4.225, 5.676], [9.492, 5.568, 11.985], [5.55, 7.273, 9.787], [5.534, 2.726, 13.956], [4.596, 9.612, 10.164], [5.906, 7.376, 8.212], [1.677, 2.949, 19.467], [8.894, 2.888, 19.537], [7.532, 3.833, 12.197], [8.742, 7.023, 23.236], [5.299, 8.204, 19.375], [1.739, 8.277, 21.651], [3.605, 9.453, 19.932], [1.742, 0.303, 21.846], [3.491, 9.689, 22.135], [5.241, 8.277, 21.653], [6.96, 5.402, 18.438], [10.494, 5.873, 23.659], [3.491, 3.066, 23.606], [8.742, 5.551, 21.85], [10.492, 8.313, 23.608], [5.24, 3.027, 21.65], [6.987, 3.065, 23.606], [6.991, 8.316, 23.611], [3.493, 0.626, 23.66], [10.406, 8.522, 16.655], [0.029, 4.093, 20.058], [6.899, 9.473, 20.098], [3.492, 4.438, 22.135], [10.492, 9.688, 22.138], [1.95, 1.176, 16.997], [8.337, 6.987, 17.79], [10.492, 3.065, 23.604], [6.99, 0.626, 23.664], [1.742, 3.028, 21.65], [3.652, 1.255, 12.799], [8.57, 4.061, 17.933], [3.492, 5.876, 23.662], [5.252, 6.626, 17.735], [8.741, 8.278, 21.653], [5.243, 0.302, 21.846], [0.017, 0.071, 17.25], [3.66, 6.92, 19.668], [5.24, 5.552, 21.847], [7.114, 4.127, 20.055], [6.991, 9.688, 22.14], [8.882, 9.982, 18.414], [1.743, 7.023, 23.233], [5.352, 2.521, 19.547], [0.359, 3.188, 15.857], [3.284, 0.175, 18.187], [8.74, 0.301, 21.85], [6.384, 9.091, 17.754], [5.242, 1.773, 23.233], [3.203, 4.331, 20.02], [8.741, 1.774, 23.235], [5.241, 7.023, 23.236], [6.99, 5.876, 23.66], [7.262, 1.638, 19.415], [9.351, 4.279, 16.077], [2.987, 2.846, 14.781], [10.492, 0.626, 23.66], [1.743, 1.775, 23.233], [1.781, 6.625, 17.965], [10.418, 7.947, 19.847], [1.87, 8.024, 19.499], [6.99, 4.439, 22.135], [10.462, 1.776, 18.814], [10.492, 4.439, 22.134], [1.442, 9.725, 18.536], [9.992, 0.376, 15.374], [6.847, 6.9, 19.811], [8.505, 8.229, 19.438], [1.744, 5.553, 21.843], [6.548, 7.365, 13.624], [3.488, 8.316, 23.605], [8.741, 3.027, 21.651], [3.509, 5.376, 18.31], [7.03, 0.172, 18.079], [10.107, 6.137, 15.878], [5.06, 7.676, 15.087], [2.857, 10.002, 14.575], [2.287, 7.391, 15.32], [2.262, 3.775, 17.696], [3.329, 1.761, 19.613], [5.234, 0.916, 18.249], [6.823, 5.237, 16.362], [3.792, 9.095, 17.141], [6.734, 3.924, 13.941], [7.467, 0.867, 16.72], [5.242, 4.093, 18.356], [1.996, 2.78, 16.201], [9.774, 0.361, 13.673], [0.966, 1.149, 12.996], [7.976, 7.813, 14.838], [5.337, 6.053, 15.951], [8.98, 7.531, 16.225], [8.25, 3.67, 14.661], [1.042, 7.123, 16.414], [3.476, 8.6, 15.478]]}, "structure_after_r2SCAN": {"cell_angstrom": [10.5, 10.5, 29.0], "elements": "Si O O O O O O O O O Si Si O Si O O O O O Si O O Si Si Si O O Si O O O O O Si Si Si Si O O O Si O Si O O Si O Si O O O O O O O Si Si O O Si O Si Si O O Si O O O O O Si Hf Hf O Hf Hf O O O Hf O Hf O O O O O O O O O O O Hf Hf O O O O O O O O O O O Hf O O O Hf O Hf Hf O Hf O O Hf O Hf Hf O O Hf O O Hf O O Hf Hf O Hf O O O Hf O Hf O O Hf V O O O O O O O O O Al O O Al Al O O V Al O Al Al", "tags": "0100100000001111101000011001101000111101010101101010101100100110000111101112121222122222222111221122211212211212121112121222111221112121111212211111111111111111111111", "positions_angstrom": [[1.001, 0.464, 6.333], [0.566, 8.969, 10.039], [0.733, 9.462, 5.707], [10.414, 1.648, 5.992], [2.145, 9.555, 11.962], [9.079, 9.995, 8.671], [3.467, 5.588, 7.546], [7.79, 6.24, 5.345], [2.524, 7.428, 5.72], [0.857, 7.606, 7.658], [3.625, 1.691, 6.797], [9.263, 5.832, 5.928], [5.564, 5.369, 13.91], [2.437, 0.125, 13.132], [9.925, 2.927, 11.733], [3.731, 3.667, 12.316], [6.999, 6.399, 11.822], [1.061, 4.887, 7.895], [9.987, 9.398, 12.518], [0.24, 6.236, 8.288], [2.949, 3.075, 7.284], [9.174, 3.035, 8.025], [0.988, 7.881, 6.056], [7.93, 5.183, 11.412], [2.623, 3.845, 11.183], [4.939, 6.402, 5.397], [7.831, 2.153, 5.967], [0.579, 1.837, 11.505], [0.123, 6.258, 9.849], [4.55, 7.909, 7.477], [8.365, 1.16, 12.702], [6.599, 3.22, 8.025], [0.977, 0.293, 7.939], [2.572, 4.368, 8.158], [8.346, 2.444, 11.771], [0.088, 10.266, 9.224], [0.35, 5.949, 11.422], [7.194, 9.126, 10.506], [10.41, 6.859, 5.336], [5.3, 8.492, 12.322], [3.802, 6.824, 6.512], [7.882, 2.238, 10.182], [9.294, 2.764, 6.401], [7.957, 4.805, 9.793], [5.089, 1.95, 6.129], [5.697, 8.519, 10.814], [3.098, 4.255, 9.676], [7.906, 3.385, 9.002], [1.935, 2.409, 10.901], [3.947, 0.714, 8.03], [3.332, 5.017, 15.776], [9.305, 6.053, 7.552], [0.007, 0.916, 10.323], [6.349, 5.993, 7.507], [1.483, 4.851, 11.665], [3.959, 2.493, 13.488], [7.565, 9.588, 9.001], [6.233, 4.165, 5.57], [0.922, 7.284, 12.055], [6.339, 5.727, 5.9], [6.504, 0.295, 8.775], [4.968, 0.09, 9.006], [0.718, 8.825, 11.686], [2.498, 0.951, 5.885], [7.126, 8.416, 7.982], [6.422, 2.822, 6.438], [9.533, 4.225, 5.676], [9.407, 5.541, 11.967], [5.522, 7.274, 9.774], [5.48, 2.546, 13.93], [4.574, 9.627, 10.145], [5.906, 7.376, 8.212], [1.239, 2.602, 19.209], [8.438, 2.552, 19.26], [7.445, 3.783, 12.138], [8.277, 6.639, 22.957], [4.841, 7.853, 19.081], [1.273, 7.893, 21.372], [3.162, 9.099, 19.706], [1.277, -0.082, 21.567], [3.026, 9.305, 21.856], [4.776, 7.893, 21.374], [6.527, 4.989, 18.083], [10.029, 5.489, 23.38], [3.026, 2.682, 23.328], [8.276, 5.166, 21.571], [10.026, 7.929, 23.329], [4.774, 2.643, 21.371], [6.522, 2.681, 23.327], [6.526, 7.932, 23.332], [3.027, 0.242, 23.381], [10.041, 8.237, 16.47], [-0.416, 3.727, 19.774], [6.435, 9.095, 19.818], [3.026, 4.054, 21.856], [10.026, 9.304, 21.859], [1.592, 0.887, 16.834], [7.934, 6.552, 17.487], [10.027, 2.681, 23.325], [6.525, 0.242, 23.386], [1.277, 2.644, 21.371], [3.62, 1.109, 12.665], [8.19, 3.718, 17.622], [3.027, 5.491, 23.383], [4.818, 6.243, 17.411], [8.275, 7.893, 21.374], [4.778, -0.082, 21.567], [-0.399, -0.235, 17.106], [3.226, 6.568, 19.396], [4.775, 5.168, 21.568], [6.651, 3.745, 19.732], [6.526, 9.304, 21.861], [8.428, 9.637, 18.175], [1.278, 6.638, 22.954], [4.963, 2.152, 19.282], [0.208, 2.838, 15.303], [2.88, -0.144, 18.023], [8.275, -0.083, 21.572], [6.029, 8.672, 17.48], [4.777, 1.389, 22.955], [2.685, 4.007, 19.747], [8.276, 1.39, 22.956], [4.776, 6.639, 22.957], [6.524, 5.492, 23.381], [6.859, 1.266, 19.085], [9.354, 3.978, 15.936], [2.936, 2.536, 14.716], [10.027, 0.242, 23.382], [1.277, 1.391, 22.954], [1.393, 6.338, 17.662], [9.954, 7.61, 19.52], [1.417, 7.683, 19.242], [6.525, 4.055, 21.856], [9.998, 1.452, 18.506], [10.027, 4.055, 21.855], [1.026, 9.437, 18.366], [9.7, 0.175, 15.247], [6.376, 6.502, 19.461], [8.022, 7.85, 19.148], [1.279, 5.169, 21.564], [6.249, 7.195, 13.52], [3.022, 7.932, 23.326], [8.275, 2.643, 21.372], [3.05, 5.036, 18.06], [6.601, -0.21, 17.767], [9.884, 5.876, 15.637], [4.664, 7.459, 14.922], [2.765, 9.952, 14.524], [1.906, 7.366, 15.009], [1.745, 3.487, 17.431], [2.93, 1.439, 19.379], [4.826, 0.544, 17.981], [6.114, 4.625, 16.049], [3.424, 8.701, 17.064], [6.46, 3.875, 14.352], [7.015, 0.448, 16.383], [4.739, 3.719, 18.1], [1.736, 2.43, 15.952], [9.63, 0.256, 13.551], [0.913, 1.051, 12.948], [7.685, 7.575, 14.698], [4.748, 5.79, 15.655], [8.686, 7.191, 16.029], [8.138, 3.685, 14.556], [0.744, 6.94, 16.127], [3.168, 8.442, 15.337]]}, "run_times": ["melt and quench of 2 cells with the learned potential PET-MAD, 64 runs (166 atoms): 2,394 to 5,449 s each on 4 vCPUs (AMD EPYC, Intel Xeon).", "r²SCAN relaxation, 128 runs (166 atoms): 111 to 646 s each on 16 vCPUs (AMD EPYC, Intel Xeon).", "HSE06 single point, 4 runs (166 atoms): 408 to 1,117 s each on 16 vCPUs (AMD EPYC, Intel Xeon)."]}